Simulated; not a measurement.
{"formula": "Nb2Fe3Al", "space_group": "P6_3/mmc", "property": "electric field gradients and quadrupole couplings", "method": {"name": "r²SCAN", "program": "dft", "known_error": "In our tests on 74 crystals, none a known magnet or with a U, 83 quadrupole couplings lay typically 10% from the measured ones, but small ones can be far off, and in four salts with nearly degenerate d orbitals Fe's Mössbauer splittings were mostly 1.6 to 3 times too large."}, "notes": ["The gradients are for atoms at rest. Vzz is the tensor's principal value of largest size. A coupling is the size of eQVzz/h, for the isotope's tabulated quadrupole moment Q (Stone, IAEA, INDC(NDS)-0833, 2021).", "The gradients are those of the magnetic state, whose order, uneven filling of the orbitals or slight distortion can give a site a gradient or an asymmetry that the structure's symmetry forbids. Where it makes a site's atoms differ, the largest is given. An NQR line leaves out the hyperfine field of that order, which would split it.", "The remaining notes are on the crystal's structure and ground state.", "r²SCAN can give a metal moments that are too large, or that the real one lacks, and can choose the wrong order."], "caution": "Some of these results are doubtful; see the notes after them.", "structure": {"cell": {"a": 4.872, "c": 8.106}, "sites": [["Nb", "4f", "1/3", "2/3", 0.0627], ["Fe", "6h", 0.8284, 0.6568, 0.25], ["Al", "2a", 0, 0, 0]], "relaxed_in": "r²SCAN", "starting_structure": "a calculated one, made by putting other elements into a structure from the Materials Project or the Crystallography Open Database and relaxing it with the learned potential PET-OMat"}, "values": {"sites": {"Nb": {"Vzz_1e21_V_per_m2": -0.24, "asymmetry": 0.0, "isotope": "93Nb", "quadrupole_coupling_size_MHz": 1.84, "highest_NQR_line_MHz": 0.307}, "Fe": {"Vzz_1e21_V_per_m2": -4.08, "asymmetry": 0.03}, "Al": {"Vzz_1e21_V_per_m2": -1.46, "asymmetry": 0.0, "Vzz_axis": "along c", "isotope": "27Al", "quadrupole_coupling_size_MHz": 5.17, "highest_NQR_line_MHz": 1.55}}}, "ground_state": {"method": "r²SCAN", "program": "dft", "energy_above_hull_meV_per_atom": 0, "magnetic_order": "antiferromagnetic"}, "notes_on_the_results": {"notes": ["By Löwdin's projections, Al's p orbital along the axis of Vzz holds 0.97 electrons, and the two across it 0.89 each on average. These counts move charge from anions to cations, so they compare only between sites with like neighbours, and to about 0.03 electron. In our tests an imbalance of under 0.2 electron followed the gradient poorly.", "At Nb and Fe, a coarser mesh of k-points may change the gradient by up to a quarter, or by 0.04 × 10²¹ V/m² where it is small."]}, "run_times": {"this_property": ["r²SCAN single point with electric field gradients, 2 runs (12 atoms, spin-polarised): 32 s (600 k-points) and 52 s (1,352 k-points) on 16 vCPUs (AMD EPYC).", "r²SCAN single point (12 atoms, 600 k-points, spin-polarised): 50 s on 16 vCPUs (AMD EPYC).", "Together these used 36 vCPU-minutes."]}}